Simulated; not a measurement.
{"formula": "Ba4Sr15La", "space_group": "P4/mmm", "property": "magnetic ground state among collinear orders", "method": {"name": "r²SCAN", "program": "dft", "known_error": "On metals with no moment on V to Ni or in an f shell in our tests, it told rightly whether a magnet has a net moment or is an antiferromagnet in 4 of 7, gave moments to 7 of 18 that have no magnetic order, and made weak magnets' moments several times too large. Its competing phases and elements may have used any of our builds. Put on one zero, their energies agreed within 0.13 meV per atom in nine of ten, but about one magnetic run in fifty ended in another state."}, "notes": ["The moments are spins alone, and a site's is that within a sphere whose radius is about 0.4 of its atom's shortest bond.", "A label such as Ba1 counts that element's sites, in the structure's order.", "The polarisation is averaged over about 0.1 eV.", "r²SCAN can give a metal moments that are too large, or that the real one lacks, and can choose the wrong order."], "caution": "Some of these results are doubtful; see the notes after them.", "structure": {"cell": {"a": 6.663, "c": 25.82}, "sites": [["Ba", "2g", 0, 0, 0.1887], ["Ba", "2g", 0, 0, 0.3976], ["Sr", "1c", 0.5, 0.5, 0], ["Sr", "2e", 0, 0.5, 0.5], ["Sr", "2h", 0.5, 0.5, 0.192], ["Sr", "2h", 0.5, 0.5, 0.3977], ["Sr", "4i", 0, 0.5, 0.0894], ["Sr", "4i", 0, 0.5, 0.2952], ["La", "1a", 0, 0, 0]], "relaxed_in": "r²SCAN", "starting_structure": "a calculated one from the Alexandria database"}, "values": {"magnetic_order": "ferrimagnetic", "kind_of_order_is_decided_in_this_method": false, "net_moment_μB_per_formula_unit": 1.33, "magnetisation_T": 0.013, "site_moments_μB": {"Ba1": [0.11, -0.05], "Sr3": 0.06, "Sr4": 0.06, "La": [0.89, -1.1]}, "spin_polarisation_at_fermi_level_percent": 10, "list_of_orders": [{"order": "the ground state's order (spins opposed in all of the La–La pairs at 6.66 Å and none at 25.82 Å)", "energy_meV_per_magnetic_atom": -73}, {"order": "spins opposed in all of the La–La pairs at 6.66 Å and all at 25.82 Å", "energy_meV_per_magnetic_atom": -5.9}, {"order": "parallel spins (0.1 μB on La)", "energy_meV_per_magnetic_atom": 0}]}, "ground_state": {"method": "r²SCAN", "program": "dft", "energy_above_hull_meV_per_atom": 25}, "notes_on_the_results": {"notes": ["By their coarse meshes of k-points, the list's energies can be several meV off.", "The crystal's relaxation moved far from the starting structure.", "The magnetic order is undecided, since the runs disagree on how the lowest states rank. One of them has opposed spins and no net moment, and the values are for another. Spins are opposed in all of the La–La pairs at 6.66 Å and in none at 9.42 Å.", "This is the lowest state found from 15 collinear starts. The list's distances and energies, per La, are from rougher runs with fewer k-points, on one structure close to the final one. With the two compared states relaxed and with the full k-points, this state lies 56 meV per La below parallel spins.", "In its magnetic order, a distortion shifts atoms by up to 0.08 Å, which is averaged out in the structure that is given."]}}